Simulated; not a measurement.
{"formula": "LiGaOS", "space_group": "Pmc2_1", "property": "band gap", "method": {"name": "HSE06, without phonons or spin–orbit coupling, but for the values that name the coupling", "program": "dft", "known_error": "In our tests on crystals other than halides to which it gave 4 to 6 eV, HSE06 missed 14 measured band gaps by 0.4 eV on average, nearly always too narrow, and 28 edges of absorption by as much, either way."}, "notes": ["HSE06's band edges were sought on its k-mesh, at points where the ground state's bands lie at or near their edges, and where its own levels pointed to a narrower gap. So a place that symmetry doesn't fix is usually taken from those bands, and is only rough.", "Coordinates of k are in the reciprocal axes of the conventional cell."], "structure": {"cell": {"a": 3.562, "b": 6.445, "c": 5.403}, "sites": [["Li", "2a", 0, 0.22, 0], ["Ga", "2b", 0.5, 0.3704, 0.4149], ["O", "2b", 0.5, 0.372, 0.069], ["S", "2a", 0, 0.1844, 0.5408]], "relaxed_in": "r²SCAN", "starting_structure": "a calculated one from the Open Quantum Materials Database"}, "values": {"band_gap_eV": 4.37, "gap_type": "indirect", "valence_top_at": "near k = (0.5, 0, 0.4)", "conduction_bottom_at": "Γ", "least_direct_gap_eV": 4.64, "least_direct_gap_at": "Γ", "band_gap_with_spin_orbit_eV": 4.37}, "ground_state": {"method": "r²SCAN", "program": "dft", "energy_above_hull_meV_per_atom": 39, "band_gap_eV": 3.65, "magnetic_order": "none"}, "notes_on_the_results": {"notes": ["Spin–orbit coupling doesn't change the gap in r²SCAN on this structure, and so is taken not to change HSE06's."]}, "run_times": {"this_property": ["HSE06 single point with band energies (8 atoms, 54 k-points, bands at 8 k-points): 11 s on 16 vCPUs (Intel Xeon).", "r²SCAN+SOC single point with band energies (8 atoms, 90 k-points, with a search for the band edges over many further k-points): 20 s on 16 vCPUs (Intel Xeon).", "Together these used 8.3 vCPU-minutes.", "Of these, the runs added for a study of the band edges with spin–orbit coupling (methods run: r²SCAN+SOC) used 5.3 vCPU-minutes.", "A calculation may also rest on runs that weren't added for it."]}}